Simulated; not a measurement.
{"formula": "NbBr3", "space_group": "P-1", "property": "spin–orbit splittings at the band edges", "method": {"name": "r²SCAN with spin–orbit coupling", "program": "dft", "known_error": "In our tests on 11 semiconductors with no atom heavier than tellurium, r²SCAN's split-off energies were typically 5% under the measured ones (in Carrier and Wei, arXiv:cond-mat/0403409), while its gaps are usually too narrow, and its spin splittings have had only one test against measurement (Sakano et al., arXiv:1205.3005)."}, "notes": ["The bands, and so the gap, were made self-consistent with spin–orbit coupling, with no atom moved.", "The crystal has an inversion, which with time reversal keeps every level twofold, so no band's spins are split.", "Coordinates of k are in the reciprocal axes of the conventional cell."], "caution": "The crystal's structure or ground state is in some doubt; see the notes after the results.", "structure": {"cell": {"a": 6.131, "b": 6.136, "c": 7.188, "alpha": 69.07, "beta": 66.68, "gamma": 64.1}, "sites": [["Nb", "2i", 0.1285, 0.1284, 0.0003], ["Br", "2i", 0.0742, 0.75, 0.2872], ["Br", "2i", 0.2411, 0.5624, 0.7796], ["Br", "2i", 0.4276, 0.1007, 0.2228]], "relaxed_in": "r²SCAN+rVV10", "starting_structure": "a calculated one from the Alexandria database"}, "values": {"r²SCAN_gap_without_the_coupling_eV": 0.39, "r²SCAN_gap_with_the_coupling_eV": 0.4, "valence_top_at": "near k = (0.46, 0.46, 0.62)", "conduction_bottom_at": "zone-boundary point k = (0.5, 0.5, 0.5)", "valence_spin_splitting_meV": 0, "valence_spin_splitting_coefficient_α_eV_Å": 0, "conduction_spin_splitting_meV": 0, "conduction_spin_splitting_coefficient_α_eV_Å": 0}, "ground_state": {"method": "r²SCAN+rVV10", "program": "dft", "energy_above_hull_meV_per_atom": 53, "magnetic_order": "none"}, "notes_on_the_results": {"notes": ["Without the coupling, neither edge is a threefold level that lies clear of the other bands, so no split-off energy is given.", "The remaining notes are on the crystal's structure and ground state.", "In r²SCAN+rVV10, a gap as narrow as this crystal's is often half the real one, or less."]}, "run_times": {"this_property": ["r²SCAN single point, 2 runs (8 atoms): 13 s (48 k-points) and 14 s (180 k-points) on 4 vCPUs (Intel Xeon).", "r²SCAN single point with band energies (8 atoms, 100 k-points, bands at 301 k-points): 9 s on 16 vCPUs (Intel Xeon).", "r²SCAN single point with band energies, 2 runs (8 atoms, 100 k-points): 13 s (bands at 15 k-points) and 24 s (bands at 52 k-points) on 4 vCPUs (Intel Xeon).", "r²SCAN+SOC single point with band energies (8 atoms, 80 k-points, with a search for the band edges over many further k-points): 5 s on 16 vCPUs (AMD EPYC).", "Together these used 8.0 vCPU-minutes."]}}